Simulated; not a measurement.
{"series": "on α-cristobalite SiO₂(101) with 4.9 single silanols per nm²: first MMe₃ binds at O–H and loses Me as CH₄; and in this step O₃ enters the grafted atom's bond to Me", "what_changes": "the central atom M", "about": "These values are gathered from the members' own records, and the series may have further members that aren't given here. A pair of members is compared in the methods that have both. The methods disagree on it if two put it in opposite orders, each by more than any stated margin, and it's otherwise too close to tell if one is within that margin. Signs are counted likewise. A percentage is null where the mean size is within the margin. Agreement between methods doesn't show that they're right.", "quantities": [{"quantity": "the barrier from the lowest earlier minimum on the surface to the saddle, in eV", "methods_and_checks": [{"for": ["Al", "B", "In"], "about": "Plane-wave PAW DFT on slabs in the DFT code, with no zero-point terms. A learned potential proposed the structures, r²SCAN+rVV10 converged them, and any other method is a single point on those. This sort of step hasn't been checked against measurements. Where 17 of our saddles' energies from the gas were set against experiments, mostly for small molecules on silicon and metals, r²SCAN+rVV10 was off by 0.38 eV on average (70% of their mean size), and too low in 16. On the same structures the error was 0.30 eV (55%) in rev-vdW-DF2, 0.28 eV (51%) in RPBE. RPBE has no dispersion term, so can put a state that dispersion binds, as it does a large adsorbed molecule, far too high. The methods' agreement is therefore also counted without it. A value “on a cluster” is a hybrid's on the slab, corrected to the named method on a cluster that is cut from it, and so isn't independent of that hybrid's."}, {"for": ["Ga"], "about": "Plane-wave PAW DFT on slabs in the DFT code, with no zero-point terms. A learned potential proposed the structures, r²SCAN+rVV10 converged them, and any other method is a single point on those. This sort of step hasn't been checked against measurements. Where 17 of our saddles' energies from the gas were set against experiments, mostly for small molecules on silicon and metals, r²SCAN+rVV10 was off by 0.38 eV on average (70% of their mean size), and too low in 16. On the same structures the error was 0.30 eV (55%) in rev-vdW-DF2, 0.28 eV (51%) in RPBE. RPBE has no dispersion term, so can put a state that dispersion binds, as it does a large adsorbed molecule, far too high. The methods' agreement is therefore also counted without it."}], "members": [{"member": "Al", "note": "Its own record lists a doubt.", "r²SCAN+rVV10": 0.05, "HSE06-D3(BJ)": -0.01, "rev-vdW-DF2": 0.04, "RPBE": 0.1, "ωB97M-V": -0.09}, {"member": "B", "note": "Its own record lists a doubt.", "r²SCAN+rVV10": 0.19, "HSE06-D3(BJ)": 0.27, "rev-vdW-DF2": 0.14, "RPBE": 0.13}, {"member": "Ga", "note": "Its own record lists a doubt. Its path starts with one bond already parted, for which no saddle was located. Its saddle is very loose, or another motion's. The program warned of one of its states in rev-vdW-DF2 and RPBE.", "r²SCAN+rVV10": 0.02, "HSE06-D3(BJ)": 0.03, "rev-vdW-DF2": 0.0, "RPBE": 0.01, "ωB97M-V": 0.03}, {"member": "In", "note": "Its own record lists a doubt.", "r²SCAN+rVV10": 0.04, "HSE06-D3(BJ)": 0.07, "rev-vdW-DF2": 0.0, "RPBE": 0.1, "ωB97M-V": 0.07}], "agreement": {"margin": 0.03, "all methods but RPBE": {"on_each_member's_sign": {"agree": 1, "disagree": 1, "too_close_to_tell": 2}, "on_each_pair's_order": {"agree": 3, "disagree": 2, "too_close_to_tell": 1}}, "all methods": {"on_each_member's_sign": {"agree": 1, "disagree": 1, "too_close_to_tell": 2}, "on_each_pair's_order": {"agree": 1, "disagree": 2, "too_close_to_tell": 3}}, "HSE06-D3(BJ) against r²SCAN+rVV10": {"on_each_member's_sign": {"agree": 2, "disagree": 0, "too_close_to_tell": 2}, "on_each_pair's_order": {"agree": 3, "disagree": 0, "too_close_to_tell": 3}, "mean_difference": 0.015, "mean_absolute_difference_as_percent_of_the_mean_size": 60.0, "mean_absolute_difference_in_changes_between_members_as_percent_of_their_mean_size": 84.6}, "rev-vdW-DF2 against r²SCAN+rVV10": {"on_each_member's_sign": {"agree": 2, "disagree": 0, "too_close_to_tell": 2}, "on_each_pair's_order": {"agree": 3, "disagree": 0, "too_close_to_tell": 3}, "mean_difference": -0.03, "mean_absolute_difference_as_percent_of_the_mean_size": 40.0, "mean_absolute_difference_in_changes_between_members_as_percent_of_their_mean_size": 26.9}, "ωB97M-V against r²SCAN+rVV10": {"on_each_member's_sign": {"agree": 1, "disagree": 1, "too_close_to_tell": 1}, "on_each_pair's_order": {"agree": 0, "disagree": 0, "too_close_to_tell": 3}, "mean_difference": -0.0333, "mean_absolute_difference_as_percent_of_the_mean_size": 163.6, "mean_absolute_difference_in_changes_between_members_as_percent_of_their_mean_size": null}, "RPBE against r²SCAN+rVV10": {"on_each_member's_sign": {"agree": 3, "disagree": 0, "too_close_to_tell": 1}, "on_each_pair's_order": {"agree": 1, "disagree": 0, "too_close_to_tell": 5}, "mean_difference": 0.01, "mean_absolute_difference_as_percent_of_the_mean_size": 60.0, "mean_absolute_difference_in_changes_between_members_as_percent_of_their_mean_size": 80.8}}}, {"quantity": "the largest rise on the whole way from the reactants to the products, any desorption included, in eV", "methods_and_checks": [{"for": ["Al", "B", "In"], "about": "Plane-wave PAW DFT on slabs in the DFT code, with no zero-point terms. A learned potential proposed the structures, r²SCAN+rVV10 converged them, and any other method is a single point on those. This sort of step hasn't been checked against measurements. Where 17 of our saddles' energies from the gas were set against experiments, mostly for small molecules on silicon and metals, r²SCAN+rVV10 was off by 0.38 eV on average (70% of their mean size), and too low in 16. On the same structures the error was 0.30 eV (55%) in rev-vdW-DF2, 0.28 eV (51%) in RPBE. RPBE has no dispersion term, so can put a state that dispersion binds, as it does a large adsorbed molecule, far too high. The methods' agreement is therefore also counted without it. A value “on a cluster” is a hybrid's on the slab, corrected to the named method on a cluster that is cut from it, and so isn't independent of that hybrid's."}, {"for": ["Ga"], "about": "Plane-wave PAW DFT on slabs in the DFT code, with no zero-point terms. A learned potential proposed the structures, r²SCAN+rVV10 converged them, and any other method is a single point on those. This sort of step hasn't been checked against measurements. Where 17 of our saddles' energies from the gas were set against experiments, mostly for small molecules on silicon and metals, r²SCAN+rVV10 was off by 0.38 eV on average (70% of their mean size), and too low in 16. On the same structures the error was 0.30 eV (55%) in rev-vdW-DF2, 0.28 eV (51%) in RPBE. RPBE has no dispersion term, so can put a state that dispersion binds, as it does a large adsorbed molecule, far too high. The methods' agreement is therefore also counted without it."}], "members": [{"member": "Al", "note": "Its own record lists a doubt.", "r²SCAN+rVV10": 0.05, "HSE06-D3(BJ)": 0.0, "rev-vdW-DF2": 0.04, "RPBE": 0.1, "ωB97M-V": 0.0}, {"member": "B", "note": "Its own record lists a doubt.", "r²SCAN+rVV10": 0.19, "HSE06-D3(BJ)": 0.27, "rev-vdW-DF2": 0.14, "RPBE": 0.32}, {"member": "Ga", "note": "Its own record lists a doubt. Its path starts with one bond already parted, for which no saddle was located. Its saddle is very loose, or another motion's. The program warned of one of its states in rev-vdW-DF2 and RPBE.", "r²SCAN+rVV10": 0.02, "HSE06-D3(BJ)": 0.03, "rev-vdW-DF2": 0.0, "RPBE": 0.01, "ωB97M-V": 0.03}, {"member": "In", "note": "Its own record lists a doubt.", "r²SCAN+rVV10": 0.04, "HSE06-D3(BJ)": 0.07, "rev-vdW-DF2": 0.0, "RPBE": 0.1, "ωB97M-V": 0.07}], "agreement": {"margin": 0.03, "all methods but RPBE": {"on_each_member's_sign": {"agree": 1, "disagree": 0, "too_close_to_tell": 3}, "on_each_pair's_order": {"agree": 3, "disagree": 1, "too_close_to_tell": 2}}, "all methods": {"on_each_member's_sign": {"agree": 1, "disagree": 0, "too_close_to_tell": 3}, "on_each_pair's_order": {"agree": 3, "disagree": 1, "too_close_to_tell": 2}}, "HSE06-D3(BJ) against r²SCAN+rVV10": {"on_each_member's_sign": {"agree": 2, "disagree": 0, "too_close_to_tell": 2}, "on_each_pair's_order": {"agree": 3, "disagree": 0, "too_close_to_tell": 3}, "mean_difference": 0.0175, "mean_absolute_difference_as_percent_of_the_mean_size": 56.7, "mean_absolute_difference_in_changes_between_members_as_percent_of_their_mean_size": 78.8}, "rev-vdW-DF2 against r²SCAN+rVV10": {"on_each_member's_sign": {"agree": 2, "disagree": 0, "too_close_to_tell": 2}, "on_each_pair's_order": {"agree": 3, "disagree": 0, "too_close_to_tell": 3}, "mean_difference": -0.03, "mean_absolute_difference_as_percent_of_the_mean_size": 40.0, "mean_absolute_difference_in_changes_between_members_as_percent_of_their_mean_size": 26.9}, "ωB97M-V against r²SCAN+rVV10": {"on_each_member's_sign": {"agree": 1, "disagree": 0, "too_close_to_tell": 2}, "on_each_pair's_order": {"agree": 0, "disagree": 0, "too_close_to_tell": 3}, "mean_difference": -0.00333, "mean_absolute_difference_as_percent_of_the_mean_size": 81.8, "mean_absolute_difference_in_changes_between_members_as_percent_of_their_mean_size": null}, "RPBE against r²SCAN+rVV10": {"on_each_member's_sign": {"agree": 3, "disagree": 0, "too_close_to_tell": 1}, "on_each_pair's_order": {"agree": 3, "disagree": 0, "too_close_to_tell": 3}, "mean_difference": 0.0575, "mean_absolute_difference_as_percent_of_the_mean_size": 83.3, "mean_absolute_difference_in_changes_between_members_as_percent_of_their_mean_size": 82.7}}}, {"quantity": "the saddle's energy from the gas, in eV", "methods_and_checks": [{"for": ["Al", "B", "In"], "about": "Plane-wave PAW DFT on slabs in the DFT code, with no zero-point terms. A learned potential proposed the structures, r²SCAN+rVV10 converged them, and any other method is a single point on those. This sort of step hasn't been checked against measurements. Where 17 of our saddles' energies from the gas were set against experiments, mostly for small molecules on silicon and metals, r²SCAN+rVV10 was off by 0.38 eV on average (70% of their mean size), and too low in 16. On the same structures the error was 0.30 eV (55%) in rev-vdW-DF2, 0.28 eV (51%) in RPBE. RPBE has no dispersion term, so can put a state that dispersion binds, as it does a large adsorbed molecule, far too high. The methods' agreement is therefore also counted without it. A value “on a cluster” is a hybrid's on the slab, corrected to the named method on a cluster that is cut from it, and so isn't independent of that hybrid's."}, {"for": ["Ga"], "about": "Plane-wave PAW DFT on slabs in the DFT code, with no zero-point terms. A learned potential proposed the structures, r²SCAN+rVV10 converged them, and any other method is a single point on those. This sort of step hasn't been checked against measurements. Where 17 of our saddles' energies from the gas were set against experiments, mostly for small molecules on silicon and metals, r²SCAN+rVV10 was off by 0.38 eV on average (70% of their mean size), and too low in 16. On the same structures the error was 0.30 eV (55%) in rev-vdW-DF2, 0.28 eV (51%) in RPBE. RPBE has no dispersion term, so can put a state that dispersion binds, as it does a large adsorbed molecule, far too high. The methods' agreement is therefore also counted without it."}], "members": [{"member": "Al", "note": "Its own record lists a doubt.", "r²SCAN+rVV10": -0.86, "HSE06-D3(BJ)": -0.63, "rev-vdW-DF2": -0.59, "RPBE": -0.33, "ωB97M-V": -0.6}, {"member": "B", "note": "Its own record lists a doubt.", "r²SCAN+rVV10": -0.14, "HSE06-D3(BJ)": 0.08, "rev-vdW-DF2": -0.1, "RPBE": 0.32}, {"member": "Ga", "note": "Its own record lists a doubt. Its path starts with one bond already parted, for which no saddle was located. Its saddle is very loose, or another motion's. The program warned of one of its states in rev-vdW-DF2 and RPBE.", "r²SCAN+rVV10": -0.73, "HSE06-D3(BJ)": -0.41, "rev-vdW-DF2": -0.3, "RPBE": 0.01, "ωB97M-V": -0.42}, {"member": "In", "note": "Its own record lists a doubt.", "r²SCAN+rVV10": -0.58, "HSE06-D3(BJ)": -0.3, "rev-vdW-DF2": -0.25, "RPBE": 0.02, "ωB97M-V": -0.26}], "agreement": {"margin": 0.03, "all methods but RPBE": {"on_each_member's_sign": {"agree": 3, "disagree": 1}, "on_each_pair's_order": {"agree": 6, "disagree": 0}}, "all methods": {"on_each_member's_sign": {"agree": 1, "disagree": 1, "too_close_to_tell": 2}, "on_each_pair's_order": {"agree": 5, "disagree": 0, "too_close_to_tell": 1}}, "HSE06-D3(BJ) against r²SCAN+rVV10": {"on_each_member's_sign": {"agree": 3, "disagree": 1}, "on_each_pair's_order": {"agree": 6, "disagree": 0}, "mean_difference": 0.263, "mean_absolute_difference_as_percent_of_the_mean_size": 45.5, "mean_absolute_difference_in_changes_between_members_as_percent_of_their_mean_size": 15.2}, "rev-vdW-DF2 against r²SCAN+rVV10": {"on_each_member's_sign": {"agree": 4, "disagree": 0}, "on_each_pair's_order": {"agree": 6, "disagree": 0}, "mean_difference": 0.268, "mean_absolute_difference_as_percent_of_the_mean_size": 46.3, "mean_absolute_difference_in_changes_between_members_as_percent_of_their_mean_size": 53.2}, "ωB97M-V against r²SCAN+rVV10": {"on_each_member's_sign": {"agree": 3, "disagree": 0}, "on_each_pair's_order": {"agree": 3, "disagree": 0}, "mean_difference": 0.297, "mean_absolute_difference_as_percent_of_the_mean_size": 41.0, "mean_absolute_difference_in_changes_between_members_as_percent_of_their_mean_size": 21.4}, "RPBE against r²SCAN+rVV10": {"on_each_member's_sign": {"agree": 1, "disagree": 1, "too_close_to_tell": 2}, "on_each_pair's_order": {"agree": 5, "disagree": 0, "too_close_to_tell": 1}, "mean_difference": 0.583, "mean_absolute_difference_as_percent_of_the_mean_size": 100.9, "mean_absolute_difference_in_changes_between_members_as_percent_of_their_mean_size": 39.4}}}, {"quantity": "the adsorption energy, in eV", "methods_and_checks": ["Plane-wave PAW DFT on slabs in the DFT code, with no zero-point terms. A learned potential proposed the structures, r²SCAN+rVV10 converged them, and any other method is a single point on those. This sort of step hasn't been checked against measurements. Where 17 of our saddles' energies from the gas were set against experiments, mostly for small molecules on silicon and metals, r²SCAN+rVV10 was off by 0.38 eV on average (70% of their mean size), and too low in 16. On the same structures the error was 0.30 eV (55%) in rev-vdW-DF2, 0.28 eV (51%) in RPBE. RPBE has no dispersion term, so can put a state that dispersion binds, as it does a large adsorbed molecule, far too high. The methods' agreement is therefore also counted without it. A value “on a cluster” is a hybrid's on the slab, corrected to the named method on a cluster that is cut from it, and so isn't independent of that hybrid's."], "members": [{"member": "Al", "note": "Its own record lists a doubt. In its adsorbed state the surface is already a radical, so the gas has begun to react.", "r²SCAN+rVV10": -0.91, "HSE06-D3(BJ)": -0.62, "rev-vdW-DF2": -0.64, "RPBE": -0.43, "ωB97M-V": -0.5}, {"member": "B", "note": "Its own record lists a doubt.", "r²SCAN+rVV10": -0.33, "HSE06-D3(BJ)": -0.19, "rev-vdW-DF2": -0.24, "RPBE": 0.18}, {"member": "In", "note": "Its own record lists a doubt. In its adsorbed state the surface is already a radical, so the gas has begun to react.", "r²SCAN+rVV10": -0.63, "HSE06-D3(BJ)": -0.37, "rev-vdW-DF2": -0.25, "RPBE": -0.08, "ωB97M-V": -0.33}], "agreement": {"margin": 0.03, "all methods but RPBE": {"on_each_member's_sign": {"agree": 3, "disagree": 0}, "on_each_pair's_order": {"agree": 2, "disagree": 0, "too_close_to_tell": 1}}, "all methods": {"on_each_member's_sign": {"agree": 2, "disagree": 1}, "on_each_pair's_order": {"agree": 2, "disagree": 0, "too_close_to_tell": 1}}, "HSE06-D3(BJ) against r²SCAN+rVV10": {"on_each_member's_sign": {"agree": 3, "disagree": 0}, "on_each_pair's_order": {"agree": 3, "disagree": 0}, "mean_difference": 0.23, "mean_absolute_difference_as_percent_of_the_mean_size": 36.9, "mean_absolute_difference_in_changes_between_members_as_percent_of_their_mean_size": 25.9}, "rev-vdW-DF2 against r²SCAN+rVV10": {"on_each_member's_sign": {"agree": 3, "disagree": 0}, "on_each_pair's_order": {"agree": 2, "disagree": 0, "too_close_to_tell": 1}, "mean_difference": 0.247, "mean_absolute_difference_as_percent_of_the_mean_size": 39.6, "mean_absolute_difference_in_changes_between_members_as_percent_of_their_mean_size": 50.0}, "ωB97M-V against r²SCAN+rVV10": {"on_each_member's_sign": {"agree": 2, "disagree": 0}, "on_each_pair's_order": {"agree": 1, "disagree": 0}, "mean_difference": 0.355, "mean_absolute_difference_as_percent_of_the_mean_size": 46.1, "mean_absolute_difference_in_changes_between_members_as_percent_of_their_mean_size": 39.3}, "RPBE against r²SCAN+rVV10": {"on_each_member's_sign": {"agree": 2, "disagree": 1}, "on_each_pair's_order": {"agree": 3, "disagree": 0}, "mean_difference": 0.513, "mean_absolute_difference_as_percent_of_the_mean_size": 82.4, "mean_absolute_difference_in_changes_between_members_as_percent_of_their_mean_size": 12.1}}}, {"quantity": "the reaction energy, in eV", "methods_and_checks": [{"for": ["Al", "B", "In"], "about": "Plane-wave PAW DFT on slabs in the DFT code, with no zero-point terms. A learned potential proposed the structures, r²SCAN+rVV10 converged them, and any other method is a single point on those. This sort of step hasn't been checked against measurements. Where 17 of our saddles' energies from the gas were set against experiments, mostly for small molecules on silicon and metals, r²SCAN+rVV10 was off by 0.38 eV on average (70% of their mean size), and too low in 16. On the same structures the error was 0.30 eV (55%) in rev-vdW-DF2, 0.28 eV (51%) in RPBE. RPBE has no dispersion term, so can put a state that dispersion binds, as it does a large adsorbed molecule, far too high. The methods' agreement is therefore also counted without it. A value “on a cluster” is a hybrid's on the slab, corrected to the named method on a cluster that is cut from it, and so isn't independent of that hybrid's."}, {"for": ["Ga"], "about": "Plane-wave PAW DFT on slabs in the DFT code, with no zero-point terms. A learned potential proposed the structures, r²SCAN+rVV10 converged them, and any other method is a single point on those. This sort of step hasn't been checked against measurements. Where 17 of our saddles' energies from the gas were set against experiments, mostly for small molecules on silicon and metals, r²SCAN+rVV10 was off by 0.38 eV on average (70% of their mean size), and too low in 16. On the same structures the error was 0.30 eV (55%) in rev-vdW-DF2, 0.28 eV (51%) in RPBE. RPBE has no dispersion term, so can put a state that dispersion binds, as it does a large adsorbed molecule, far too high. The methods' agreement is therefore also counted without it."}], "members": [{"member": "Al", "note": "Its own record lists a doubt.", "r²SCAN+rVV10": -3.74, "HSE06-D3(BJ)": -3.69, "rev-vdW-DF2": -3.46, "RPBE": -2.74, "ωB97M-V": -3.95}, {"member": "B", "note": "Its own record lists a doubt.", "r²SCAN+rVV10": -3.52, "HSE06-D3(BJ)": -3.46, "rev-vdW-DF2": -3.22, "RPBE": -2.51}, {"member": "Ga", "note": "Its own record lists a doubt. In RPBE another of its products lies lower.", "r²SCAN+rVV10": -3.12, "HSE06-D3(BJ)": -3.09, "rev-vdW-DF2": -2.82, "RPBE": -2.17, "ωB97M-V": -3.3}, {"member": "In", "note": "Its own record lists a doubt.", "r²SCAN+rVV10": -3.04, "HSE06-D3(BJ)": -2.93, "rev-vdW-DF2": -2.68, "RPBE": -2.14, "ωB97M-V": -3.18}], "agreement": {"margin": 0.03, "all methods but RPBE": {"on_each_member's_sign": {"agree": 4, "disagree": 0}, "on_each_pair's_order": {"agree": 6, "disagree": 0}}, "all methods": {"on_each_member's_sign": {"agree": 4, "disagree": 0}, "on_each_pair's_order": {"agree": 5, "disagree": 0, "too_close_to_tell": 1}}, "HSE06-D3(BJ) against r²SCAN+rVV10": {"on_each_member's_sign": {"agree": 4, "disagree": 0}, "on_each_pair's_order": {"agree": 6, "disagree": 0}, "mean_difference": 0.0625, "mean_absolute_difference_as_percent_of_the_mean_size": 1.9, "mean_absolute_difference_in_changes_between_members_as_percent_of_their_mean_size": 10.0}, "rev-vdW-DF2 against r²SCAN+rVV10": {"on_each_member's_sign": {"agree": 4, "disagree": 0}, "on_each_pair's_order": {"agree": 6, "disagree": 0}, "mean_difference": 0.31, "mean_absolute_difference_as_percent_of_the_mean_size": 9.2, "mean_absolute_difference_in_changes_between_members_as_percent_of_their_mean_size": 9.6}, "ωB97M-V against r²SCAN+rVV10": {"on_each_member's_sign": {"agree": 3, "disagree": 0}, "on_each_pair's_order": {"agree": 3, "disagree": 0}, "mean_difference": -0.177, "mean_absolute_difference_as_percent_of_the_mean_size": 5.4, "mean_absolute_difference_in_changes_between_members_as_percent_of_their_mean_size": 10.0}, "RPBE against r²SCAN+rVV10": {"on_each_member's_sign": {"agree": 4, "disagree": 0}, "on_each_pair's_order": {"agree": 5, "disagree": 0, "too_close_to_tell": 1}, "mean_difference": 0.965, "mean_absolute_difference_as_percent_of_the_mean_size": 28.8, "mean_absolute_difference_in_changes_between_members_as_percent_of_their_mean_size": 15.2}}}]}